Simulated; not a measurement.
{"formula": "ScCoC2", "space_group": "P4/nmm", "property": "Seebeck coefficient against doping and temperature", "of": {"carriers": "electrons"}, "method": {"name": "Boltzmann equation at a constant relaxation time, on HSE06's bands with spin–orbit coupling, as our own script fitted them to its levels and r²SCAN's", "program": "The DFT code and BoltzTraP2 26.3.1", "known_error": "In our tests on five undoped semimetals at 300 K, it had the wrong sign in two, and missed the measured coefficients by 8 to 79 μV/K, while it gave another, Fe₂VAl, a false gap of about 1 eV. In later tests with the DFT code on ScAs and WSi₂, whose bands overlap by over 1 eV, it had the right signs, and missed their small coefficients by up to 7 μV/K. Our only test on a doped crystal whose bands overlap by over 0.1 eV in r²SCAN was Cu₃SbSe₄, which is really a semiconductor, and there it missed measured coefficients by up to 370 μV/K."}, "notes": ["Each mass is that of one parabolic band with as many electrons and the same conductivity or Seebeck coefficient. Those are of the electrons alone, and count the undoped crystal's own among them.", "The values without an axis are for grains of all orientations side by side.", "While one sign of carrier conducts, the coefficient depends on how the relaxation time changes with energy, and not on its length. The second set of values has scattering in proportion to the density of states, which in doped crystals missed measurements by more, nearly always falling short, and sometimes had the wrong sign. Among undoped semimetals it had the measured sign in CoSi, NbP, NbAs, TaAs and ScAs, but on r²SCAN's bands not in Fe₂VAl.", "Doping only moves the Fermi level in the static crystal's bands, which is crude at 10²¹ per cm³. Phonon drag and polarons are left out, and whether the crystal can be so doped or so heated isn't calculated.", "The remaining notes are on the crystal's structure and ground state.", "A real form can lie above another if it is made at high pressure or temperature. DFT can also misrank two forms, as r²SCAN puts rutile above anatase, and hcp Co above bcc.", "r²SCAN puts the magnetic metals Cr, Fe and Co too low in energy beside many of their compounds, so one that has been made can seem unstable, most of all where that element is among its competing phases."], "caution": "Some of these results are doubtful; see the notes after them.", "values": {"seebeck_coefficient_microvolt_per_K": null}, "structure": {"origin_choice": 2, "cell": {"a": 3.339, "c": 7.173}, "sites": [["Sc", "2c", 0.25, 0.25, 0.3459], ["Co", "2a", 0.75, 0.25, 0], ["C", "2c", 0.25, 0.25, 0.6533], ["C", "2c", 0.25, 0.25, 0.8502]], "relaxed_in": "r²SCAN", "starting_structure": "a calculated one from the Materials Project"}, "ground_state": {"method": "r²SCAN", "program": "dft", "energy_above_hull_meV_per_atom": 9, "magnetic_order": "none"}, "notes_on_the_results": {"notes": ["The fit to HSE06's levels misses by more than our check allows. So the figures are only a guide, and aren't counted as this crystal's values.", "The bands are r²SCAN's, corrected by a fit to HSE06's own levels at 101 k-points. Near the edges the fit misses a point that is left out of it by about 48 meV, on average.", "The bands have an overlap of 1.39 eV, against an overlap of 0.93 eV in r²SCAN with spin–orbit coupling. A narrow gap or an overlap can change much with the method, and these results with it.", "Within 0.3 eV of their bottom, the conduction bands have minima at a point near k = (0.46, 0.45, 0.5) (4 valleys). Here k is in the reciprocal axes of the conventional cell. Near the conduction band's bottom the fit misses one of HSE06's own levels by 61 meV, so a valley there may be only the fit's, and the electrons' masses and coefficients may be well off. Valleys with a barrier of under 15 meV between them count as one.", "BoltzTraP2 interpolated the bands from 783 k-points that symmetry leaves distinct, and misses further points in and around the overlap by about 11 meV.", "If the real crystal has a gap, even HSE06 may leave it too narrow or closed, since the structure was relaxed without one, which can move the bonds that set it.", "The undoped crystal's own electrons and holes change the coefficient by 10 μV/K or more up to 10²⁰ per cm³ at 300 K, up to 10²¹ at 600 K and up to 10²¹ at 900 K, and the second set's often at heavier doping and lower temperature too. Those values hang on the overlap, and on giving electrons and holes the same relaxation time.", "The undoped values hang on the overlap, and the coefficient above all on the assumption that electrons and holes have the same relaxation time.", "The highest power factor is sought among the dopings of 10¹⁷ to 10²¹ per cm³ that give the coefficient the carriers' own sign, and leave the Fermi level within 0.5 eV of the overlap. At 600 and 900 K it is still rising at one of those limits. At 300, 600 and 900 K its coefficient is under 100 μV/K in size, so the carriers' own conduction of heat would leave a poor thermoelectric.", "The remaining notes are on the crystal's structure and ground state.", "Another structure of this formula, one built by analogy with a form of LuCoC₂, in space group Amm2, lies 7 meV per atom below the crystal."]}, "run_times": {"this_property": ["r²SCAN+SOC single point with band energies, 11 runs (8 atoms, 576 k-points): from 8 s (bands at 15 k-points) to 14 s (bands at 131 k-points) on 16 vCPUs (AMD EPYC), summing to 2.1 min.", "Gaussian-process model of a hybrid's correction to the bands, 5 runs: 2 to 3 s each on 4 vCPUs, summing to 12 s.", "HSE06+SOC single point with band energies, 4 runs (8 atoms, 64 k-points, light settings): from 4.7 min (bands at 20 k-points) to 6.0 min (bands at 26 k-points) on 16 vCPUs (AMD EPYC), summing to 20 min.", "BoltzTraP2, band interpolation and Boltzmann transport (8 atoms, 12 bands, 783 irreducible k-points): 38 s on 4 vCPUs (Intel Xeon).", "BoltzTraP2, band interpolation and search for valleys (8 atoms, 12 bands, 783 irreducible k-points): 30 s on 4 vCPUs (Intel Xeon).", "Together these used 6.1 vCPU-hours."]}}